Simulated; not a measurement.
{"formula": "BaBiO(AsO4)", "space_group": "P-1", "property": "Seebeck coefficient against doping and temperature", "of": {"carriers": "holes"}, "method": {"name": "Boltzmann equation at a constant relaxation time, on HSE06's bands with spin–orbit coupling, as our own script fitted them to its levels and r²SCAN's", "program": "The DFT code and BoltzTraP2 26.3.1", "known_error": "In our only tests with gaps over 1 eV in r²SCAN, on three oxides and TiCoSb, whose gaps reach 2.2 eV, it fell short of all 14 measured coefficients, typically by a third."}, "notes": ["BoltzTraP2 interpolated the bands from 302 k-points that symmetry leaves distinct, and misses further points near the edges by about 1 meV.", "Each mass is that of one parabolic band with as many holes and the same conductivity or Seebeck coefficient.", "The values without an axis are for grains of all orientations side by side. In so low a symmetry the axes are the conductivity's principal ones, which are found anew at each doping and temperature.", "While one sign of carrier conducts, the coefficient depends on how the relaxation time changes with energy, and not on its length. The second set of values has scattering in proportion to the density of states, which in doped crystals missed measurements by more, nearly always falling short, and sometimes had the wrong sign.", "The highest power factor is sought among the dopings of 10¹⁷ to 10²¹ per cm³ that give the coefficient the carriers' own sign, and leave the Fermi level within 0.5 eV of the gap.", "Doping only moves the Fermi level in the static crystal's bands, which is crude at 10²¹ per cm³. Phonon drag and polarons are left out, and whether the crystal can be so doped or so heated isn't calculated.", "The remaining notes are on the crystal's structure and ground state.", "With spin–orbit coupling a gap in r²SCAN is usually too narrow, so it needn't be nearer the real one than the gap without."], "structure": {"cell": {"a": 6.257, "b": 7.193, "c": 7.257, "alpha": 106.93, "beta": 103.16, "gamma": 108.85}, "sites": [["Ba", "2i", 0.1871, 0.3371, 0.1311], ["Bi", "2i", 0.3872, 0.9521, 0.7444], ["As", "2i", 0.1777, 0.3537, 0.6523], ["O", "2i", 0.0229, 0.6374, 0.2312], ["O", "2i", 0.0423, 0.178, 0.4032], ["O", "2i", 0.2746, 0.9672, 0.9954], ["O", "2i", 0.3414, 0.5939, 0.6507], ["O", "2i", 0.3867, 0.294, 0.7913]], "relaxed_in": "r²SCAN", "starting_structure": "a guess, made by putting other elements into another crystal's structure, and relaxing or resizing it with learned potentials"}, "values": {"net_doping_per_cm3": [1e+18, 1e+19, 1e+20, 1e+21], "seebeck_coefficient_microvolt_per_K": {"300 K": [604, 407, 216, 73], "600 K": [694, 496, 300, 120], "900 K": [737, 539, 341, 150]}, "seebeck_coefficient_with_scattering_by_density_of_states_microvolt_per_K": {"300 K": [547, 350, 162, 30], "600 K": [636, 438, 243, 78], "900 K": [690, 492, 296, 116]}, "seebeck_coefficient_by_axis_microvolt_per_K": {"best conducting": {"300 K": [603, 405, 215, 80], "600 K": [698, 500, 304, 127], "900 K": [741, 542, 345, 152]}, "second": {"300 K": [602, 404, 214, 62], "600 K": [684, 486, 290, 104], "900 K": [726, 528, 330, 140]}, "third": {"300 K": [622, 424, 231, 78], "600 K": [709, 511, 314, 132], "900 K": [753, 555, 357, 165]}}, "conductivity_over_relaxation_time_1e18_per_ohm_m_s": {"300 K": [0.015, 0.14, 1.4, 11], "600 K": [0.012, 0.12, 1.2, 9.8], "900 K": [0.0098, 0.098, 0.97, 8.4]}, "conductivity_over_relaxation_time_by_axis_1e18_per_ohm_m_s": {"best conducting": {"300 K": [0.024, 0.23, 2.3, 19], "600 K": [0.019, 0.19, 1.9, 17], "900 K": [0.016, 0.16, 1.6, 14]}, "second": {"300 K": [0.016, 0.16, 1.5, 11], "600 K": [0.013, 0.13, 1.2, 9.5], "900 K": [0.0099, 0.098, 0.96, 7.9]}, "third": {"300 K": [0.0039, 0.039, 0.4, 3.4], "600 K": [0.0037, 0.037, 0.36, 3.2], "900 K": [0.0033, 0.033, 0.32, 2.9]}}, "fermi_level_below_the_valence_band_top_eV": {"300 K": [-0.12, -0.06, 0.01, 0.13], "600 K": [-0.3, -0.18, -0.05, 0.1], "900 K": [-0.5, -0.32, -0.14, 0.07]}, "conductivity_mass_in_electron_masses": {"300 K": [1.9, 1.9, 2.0, 2.5], "600 K": [2.4, 2.4, 2.4, 2.9], "900 K": [2.9, 2.9, 2.9, 3.4]}, "seebeck_mass_in_electron_masses": {"300 K": [2.4, 2.4, 2.4, 2.5], "600 K": [2.4, 2.4, 2.4, 2.3], "900 K": [2.2, 2.2, 2.2, 2.0]}, "highest_power_factor_over_relaxation_time_1e10_W_per_m_K2_s": {"300 K": 7.6, "600 K": 16, "900 K": 20}, "doping_at_that_power_factor_per_cm3": {"300 K": 3e+20, "600 K": 5e+20, "900 K": 7e+20}, "seebeck_coefficient_at_that_power_factor_microvolt_per_K": {"300 K": 139, "600 K": 168, "900 K": 181}, "gap_of_these_bands_eV": 4.41}, "ground_state": {"method": "r²SCAN", "program": "dft", "energy_above_hull_meV_per_atom": 2, "magnetic_order": "none"}, "notes_on_the_results": {"notes": ["The bands are r²SCAN's, corrected by a fit to HSE06's own levels at 40 k-points. Near the edges the fit misses a point that is left out of it by about 2 meV, on average.", "The bands have a gap of 4.41 eV, against a gap of 3.68 eV in r²SCAN with spin–orbit coupling.", "Within 0.3 eV of their top, the valence bands have maxima at the zone-boundary point k = (0.5, −0.5, 0) (one valley). Here k is in the reciprocal axes of the conventional cell. Valleys with a barrier of under 15 meV between them count as one.", "The remaining notes are on the crystal's structure and ground state.", "Without spin–orbit coupling, a wide gap in r²SCAN of an oxide of Bi is typically within about 10% of the measured edge of absorption."]}, "run_times": {"this_property": ["r²SCAN+SOC single point with band energies, 6 runs (16 atoms, 36 k-points): from 9 s (bands at 10 k-points) to 50 s (bands at 84 k-points) on 16 vCPUs (AMD EPYC), summing to 3.6 min.", "Gaussian-process model of a hybrid's correction to the bands, 3 runs: 1 to 2 s each on 4 vCPUs (AMD EPYC), summing to 4 s.", "HSE06+SOC single point with band energies, 2 runs (16 atoms, 18 k-points, light settings): 1.9 min (bands at 12 k-points) and 2.3 min (bands at 18 k-points) on 16 vCPUs (AMD EPYC).", "BoltzTraP2, band interpolation and Boltzmann transport (16 atoms, 7 bands, 302 irreducible k-points): 5 s on 4 vCPUs (AMD EPYC).", "BoltzTraP2, band interpolation and search for valleys (16 atoms, 7 bands, 302 irreducible k-points): 2 s on 4 vCPUs (AMD EPYC).", "Together these used 2.1 vCPU-hours."]}}